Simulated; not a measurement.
{"formula": "Sc6Rh5Zn", "space_group": "Immm", "property": "relaxed structure and formation energy", "method": {"name": "r²SCAN", "program": "dft", "known_error": "On alloys and other crystals with few anions or none in our tests, it missed measured formation enthalpies by 0.05 eV per atom and volumes by 1.5% on average. Its competing phases and elements may have used any of our builds. Put on one zero, their energies agreed within 0.13 meV per atom in nine of ten, but about one magnetic run in fifty ended in another state."}, "notes": ["A learned potential took the relaxation's first steps, and DFT finished it. No distortion of lower symmetry was looked for, except any that an order of spins or orbitals brings, so the crystal may be unstable against one.", "The hull is built from a list of measured and predicted phases of these elements, in the same method. Most of those were relaxed by a learned potential and then loosely by DFT, which in a few left the potential's cell as it was.", "In our tests the cohesive energies of 22 transition metals missed by 0.4 eV per atom on average, and a compound carries its elements' errors in proportion.", "The states at the Fermi level are averaged over about 0.1 eV.", "A label such as Sc1 counts that element's sites, in the structure's order.", "The formation energy is relative to hcp Sc (ferromagnetic in r²SCAN, unlike the real metal; the moments lower that metal by about 40 meV per Sc atom), fcc Rh and hcp Zn.", "Our list of phases has no other structure of this formula, so none was compared."], "structure": {"cell": {"a": 4.569, "b": 6.431, "c": 13.755}, "sites": [["Sc", "4g", 0, 0.2447, 0], ["Sc", "8l", 0, 0.252, 0.3312], ["Rh", "2b", 0, 0.5, 0.5], ["Rh", "4i", 0, 0, 0.1664], ["Rh", "4j", 0.5, 0, 0.3342], ["Zn", "2c", 0.5, 0.5, 0]], "relaxed_in": "r²SCAN", "before_relaxation": {"source": "a calculated one from the Alexandria database", "space_group": "Immm", "cell": {"a": 4.61, "b": 6.43, "c": 13.876}, "sites": [["Sc", "4g", 0, 0.2446, 0], ["Sc", "8l", 0, 0.2519, 0.3308], ["Rh", "2b", 0, 0.5, 0.5], ["Rh", "4i", 0, 0, 0.1663], ["Rh", "4j", 0.5, 0, 0.3343], ["Zn", "2c", 0.5, 0.5, 0]]}}, "values": {"formation_energy_eV_per_atom": -0.938, "energy_above_hull_meV_per_atom": 24, "cohesive_energy_eV_per_atom": 5.34, "band_gap_eV": 0.0, "states_at_fermi_level_per_eV_per_atom": 0.49, "unenhanced_sommerfeld_coefficient_mJ_per_K2_per_mol_of_atoms": 1.16, "density_g_per_cm3": 6.98, "volume_Å3_per_atom": 16.84, "magnetic_order": "none", "dimensions_of_bonding": 3, "is_polar": false, "nearest_neighbours_Å": {"Sc–Rh": 2.77, "Sc–Zn": 2.81}, "neighbours": {"Sc1": "6 Rh (2 at 2.77, 2 at 2.78 and 2 at 2.81 Å), 2 Zn at 2.81 Å and 6 Sc (1 at 3.15, 4 at 3.26 and 1 at 3.28 Å)", "Sc2": "7 Rh at 2.78 to 2.82 Å, 1 Zn at 2.83 Å and 6 Sc (3 at 3.19, 1 at 3.24 and 2 at 3.26 Å)", "Rh1": "8 Sc (4 at 2.77 and 4 at 2.82 Å), 2 Zn at 3.22 Å and 4 Rh at 3.23 Å", "Rh2": "8 Sc (2 at 2.78 and 6 at 2.79 Å) and 6 Rh (2 at 3.22, 2 at 3.23 and 2 at 3.25 Å)", "Rh3": "8 Sc (2 at 2.78, 4 at 2.80 and 2 at 2.81 Å), 4 Rh (2 at 3.22 and 2 at 3.25 Å) and 2 Zn at 3.23 Å", "Zn": "8 Sc (4 at 2.81 and 4 at 2.83 Å) and 6 Rh (2 at 3.22 and 4 at 3.23 Å)"}, "lowest_mixture_of_other_formulas": [{"formula": "Sc5Rh4Zn", "space_group": "P4/mmm", "share_of_atoms": 0.833, "formation_energy_eV_per_atom": -0.94, "structure_is_from": "OQMD"}, {"formula": "ScRh", "space_group": "Pm-3m", "share_of_atoms": 0.167, "formation_energy_eV_per_atom": -1.075, "structure_is_from": "the Materials Project"}], "energy_above_that_mixture_meV_per_atom": 24}, "notes_on_the_results": {"notes": ["No lower state came from starting with parallel or opposed spins."]}, "run_times": {"relaxation_and_ground_state": ["The learned potential PET-MAD, first guess at the structure, which DFT may not use (12 atoms): 10 s on 4 vCPUs (AMD EPYC).", "r²SCAN single point, 9 runs (12 atoms): from 12 s (160 k-points, light settings) to 31 s (160 k-points, spin-polarised, light settings) on 4 vCPUs (AMD EPYC), summing to 3.2 min.", "r²SCAN single point, 2 runs: 10 s (12 atoms, 480 k-points) and 20 s (24 atoms, 80 k-points, spin-polarised, light settings) on 16 vCPUs (AMD EPYC).", "r²SCAN relaxation, 2 runs (12 atoms): 13 s (192 k-points, 5 steps) and 17 s (480 k-points, 4 steps) on 16 vCPUs (AMD EPYC).", "r²SCAN single point with band energies (12 atoms, 240 k-points, bands at 193 k-points): 16 s on 16 vCPUs (Intel Xeon).", "Together these used 34 vCPU-minutes."]}}